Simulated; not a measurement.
{"formula": "YCdIO6", "space_group": "P-31c", "property": "effective masses", "method": {"name": "r²SCAN without spin–orbit coupling or phonons, as the bare bands' conductivity masses, averaged over each edge's carriers at 300 K", "program": "The DFT code and BoltzTraP2 26.3.1", "known_error": "We have no test on bands as narrow as its holes', whose masses depend strongly on the functional, and whose real carriers often hop as small polarons, while in our tests the electrons' masses of 12 semiconductors were 8% off HSE06's."}, "notes": ["A carrier's mass is the harmonic mean over directions.", "The distance to the next band is the least at one k-point, among the states within 0.1 eV of the edge.", "The remaining notes are on the crystal's structure and ground state.", "The gap of an oxide of Zn, Cd, In or tetravalent Sn in r²SCAN is often half the real one."], "values": {"electron_mass_mₑ": 0.42, "electron_masses_by_direction_mₑ": {"in the ab plane": 0.43, "along c": 0.42}, "electron_density_of_states_mass_mₑ": 0.41, "effective_density_of_conduction_states_at_300_K_per_cm3": 6.7e+18, "conduction_bottom_at": "Γ", "distance_to_the_next_conduction_band_eV": 1.24, "hole_mass_mₑ": 4.7, "hole_masses_by_direction_mₑ": {"in the ab plane": 6.4, "along c": 3.0}, "hole_density_of_states_mass_mₑ": 13, "effective_density_of_valence_states_at_300_K_per_cm3": 1.2e+21, "valence_top_at": "M", "distance_to_the_next_valence_band_eV": 0.0}, "structure": {"cell": {"a": 5.559, "c": 9.057}, "sites": [["Y", "2c", "1/3", "2/3", 0.25], ["Cd", "2b", 0, 0, 0], ["I", "2d", "2/3", "1/3", 0.25], ["O", "12i", 0.0508, 0.3866, 0.6337]], "relaxed_in": "r²SCAN", "starting_structure": "a calculated one from the Alexandria database"}, "ground_state": {"method": "r²SCAN", "program": "dft", "energy_above_hull_meV_per_atom": 55, "magnetic_order": "none"}, "run_times": {"this_property": ["r²SCAN single point with band energies (18 atoms, 48 k-points, bands at 40 k-points): 24 s on 4 vCPUs (Intel Xeon).", "r²SCAN single point with band energies, 4 runs (18 atoms, 48 k-points): from 11 s (bands at 131 k-points) to 32 s (bands at 320 k-points) on 16 vCPUs (Intel Xeon), summing to 87 s.", "BoltzTraP2, band interpolation and Boltzmann transport (18 atoms, 6 bands, 386 irreducible k-points): 6 s on 4 vCPUs (AMD EPYC).", "Together these used 25 vCPU-minutes."]}}